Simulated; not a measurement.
{"formula": "C28H16Cu2F8N2O10", "space_group": "P-1", "property": "Bader charges", "method": {"name": "r²SCAN+rVV10, with Bader's analysis of the density", "program": "our DFT code", "known_error": "In our tests on over 100 crystals, our DFT code's and VASP's mean charges of an element differed by 0.01 e in the median, and by about 0.3 e at most, in perchlorates, where our DFT code's match a calculation with all the electrons."}, "notes": ["Sites are numbered by element in the order of the structure's list, and are given only where an element's atoms differ by 0.05 e or more.", "A Bader charge is not an oxidation state: in a salt it's usually smaller, and in an alloy it also counts how the atoms share the space.", "Our own script averages the atoms' charges, and gives any maximum of the density on a bond between two like atoms of a non-metal or metalloid to those atoms.", "The remaining notes are on the crystal's structure and ground state.", "r²SCAN binds monovalent Cu in oxides too weakly against divalent Cu and the metal, by about 0.1 eV for each Cu atom in our test against measurement. So it makes Cu₂O unstable against CuO and Cu, though the real one is stable.", "Without a U, the gap in r²SCAN+rVV10 of a compound with moments on an open d shell can be several times too narrow.", "r²SCAN+rVV10 can choose the wrong magnetic order, or give one to a crystal that really has none."], "caution": "The crystal's structure or ground state is in some doubt; see the notes after the results.", "structure": {"cell": {"a": 7.213, "b": 8.361, "c": 11.758, "alpha": 100.68, "beta": 99.96, "gamma": 105.11}, "sites": [["N", "2i", 0.1335, 0.2524, 0.3117], ["H", "2i", 0.051, 0.9739, 0.8019], ["H", "2i", 0.0825, 0.8539, 0.9795], ["H", "2i", 0.047, 0.8376, 0.322], ["H", "2i", 0.0979, 0.3842, 0.9316], ["H", "2i", 0.2229, 0.5869, 0.0275], ["H", "2i", 0.2844, 0.903, 0.3575], ["H", "2i", 0.3036, 0.6261, 0.2428], ["H", "2i", 0.3179, 0.4879, 0.4109], ["Cu", "2i", 0.1612, 0.1419, 0.4468], ["C", "2i", 0.0068, 0.2268, 0.1056], ["C", "2i", 0.023, 0.159, 0.2041], ["C", "2i", 0.0955, 0.4742, 0.0113], ["C", "2i", 0.1085, 0.3974, 0.1162], ["C", "2i", 0.2195, 0.4157, 0.6591], ["C", "2i", 0.2199, 0.4932, 0.2284], ["C", "2i", 0.2301, 0.4172, 0.3232], ["C", "2i", 0.2949, 0.7261, 0.6467], ["C", "2i", 0.3156, 0.605, 0.7108], ["C", "2i", 0.3574, 0.0264, 0.6178], ["C", "2i", 0.3853, 0.9013, 0.6908], ["C", "2i", 0.4317, 0.6669, 0.8264], ["C", "2i", 0.4717, 0.1605, 0.1266], ["C", "2i", 0.4939, 0.0456, 0.195], ["O", "2i", 0.1348, 0.3316, 0.7218], ["O", "2i", 0.1652, 0.9383, 0.3327], ["O", "2i", 0.1791, 0.0113, 0.5695], ["O", "2i", 0.2387, 0.3643, 0.5546], ["O", "2i", 0.5033, 0.1342, 0.6061], ["F", "2i", 0.1806, 0.6725, 0.5365], ["F", "2i", 0.3573, 0.1056, 0.0162], ["F", "2i", 0.3998, 0.8804, 0.1467], ["F", "2i", 0.4597, 0.5612, 0.8947]], "relaxed_in": "r²SCAN+rVV10", "starting_structure": "a measured one from the Crystallography Open Database"}, "values": {"mean_charges_e": {"N": -1.33, "H": 0.23, "Cu": 1.23, "C": 0.51, "O": -1.23, "F": -0.68}, "charges_of_unlike_sites_e": {"H1": 0.1, "H2": 0.08, "H3": 0.66, "H4": 0.07, "H5": 0.04, "H6": 0.64, "H7": 0.11, "H8": 0.14, "C1": -0.02, "C2": 0.51, "C3": 0.03, "C4": 0.0, "C5": 1.82, "C6": -0.01, "C7": 0.51, "C8": 0.58, "C9": 0.07, "C10": 1.78, "C11": 0.06, "C12": 0.61, "C13": 0.62, "C14": 0.6}, "mean_basin_volumes_Å3": {"N": 12.5, "H": 5.0, "Cu": 11.1, "C": 8.5, "O": 15.5, "F": 14.7}}, "ground_state": {"method": "r²SCAN+rVV10", "program": "our DFT code", "energy_above_hull_meV_per_atom": 275, "magnetic_order": "ferromagnetic", "kind_of_order_is_decided_in_this_method": false}, "notes_on_the_results": {"notes": ["The basins leave out 2% of the cell, where the density is under 0.001 electrons per bohr³.", "The remaining notes are on the crystal's structure and ground state.", "Its volume ends 5% smaller than in the measured structure from which it began. The calculation leaves out thermal and zero-point expansion.", "The magnetic order is undecided, since the lowest states are too close to rank with confidence.", "The gap depends on the order: in r²SCAN+rVV10 and on the same k-points, another state, with opposed spins and no net moment, has a gap that is 0.05 eV wider."]}, "run_times": {"this_property": ["Our DFT code, r²SCAN+rVV10 single point with Bader charges (66 atoms, 60 k-points, spin-polarised): 2.0 min on 16 vCPUs (AMD EPYC)."]}}